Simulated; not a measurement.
{"series": "the O 1s line of O that is bonded to one H and one Hf at an interface, from that of the amorphous HfO₂ there, by the stack", "what_changes": "the stack, and the atom's own place and strain", "about": "These values are gathered from the members' own records, and the series may have further members that aren't given here. A pair of members is compared in the methods that have both. The methods disagree on it if two put it in opposite orders, each by more than any stated margin, and it's otherwise too close to tell if one is within that margin. Signs are counted likewise. A percentage is null where the mean size is within the margin. Agreement between methods doesn't show that they're right.", "quantities": [{"quantity": "its shift, in eV", "methods_and_checks": [{"for": ["O121 in a stack of amorphous HfO₂ on monolayer MoS₂, 1.4 Å into the amorphous HfO₂ from interface 1"], "about": "XPS binding energies by ΔSCF in VASP 6.6.1, with plane waves to 420 eV and PAW potentials, in the screened hybrid HSE06, the meta-GGA r²SCAN and the GGA PBEsol, each self-consistent. A binding energy is the total energy with one core electron taken from one atom, less the ground state's, with the atoms held. The valence electrons relax about the hole. The hole is spherical and has no spin, and the other core electrons are frozen, so there are no multiplets, spin–orbit splittings, satellites or widths. The structures were relaxed beforehand in our DFT code's HSE06 with D3(BJ). The runs have the one k-point (¼, ¼, ¼). The electron leaves the cell, and the hole's periodic images are removed by this study's own solution of Komsa and Pasquarello's model, with the layers' calculated optical permittivities. That leaves a lone hole at its nearest interface, with the thick layer on each side going on for ever, and with any layer of under 8.5 Å between them as it is. No layer has free carriers. That model has 0.9 Å of vacuum on each side of the monolayer, which best fitted the calculated potential about holes in such stacks. Each binding energy is calculated as a difference from the same line in a gas, and put on an absolute scale by the measured O 1s at 539.9 eV in H₂O (as given in Huang, J. Chem. Theory Comput., 20, 7990, 2024). A shift uses no measured value. The valence edge of monolayer MoS₂ is the lone sheet's, at the layer's middle in the clean stack, in each functional's own bands, and a crystal's includes spin–orbit coupling. Its distance from this cell's last filled level is our DFT code's, with r²SCAN's for PBEsol. A measurement from the Fermi level is higher by that level's height over the edge. Against measurements, this study's HSE06 values (r²SCAN's at metals) were off on average by 0.32 eV (28.4%) in 55 shifts of atoms at interfaces or defects (with the right sign in 50 of the 51 of 0.3 eV or more), 0.33 eV (12.1%) in 16 shifts between layers (with the right sign in 16 of the 16 of 0.3 eV or more) and 0.42 eV (42% of a typical shift of 1 eV) in 38 lines counted from another element's or from a metal's Fermi level. Our marks are 25% with nine right signs in ten for each of the first two groups, and 0.5 eV for the third. By those, the first misses. Without GeO₂'s values, whose miss led us to change Ge's PAW file, the first group was 0.29 eV (26.6%) off, and the first misses. 49 more measured values have no calculated one. A measured peak's assignment to a bonding is itself often inferred, and some were measured on another shell, as Ga's and Ge's 3d. Of the shifts in the first two groups, O's 12 were 0.50 eV (32.1%) off. As a test of the frozen core, HSE06's shifts between gas molecules were set against all-electron ΔSCF in PySCF: O 1s was, on average over 15 shifts, 0.02 eV (1%) off. Each value is one atom's, in one small model, and atoms of one bonding differ by a few tenths of an eV in a glass. The core is frozen but for the hole."}, {"for": ["O121 in a stack of amorphous HfO₂ on monolayer WS₂, 1.4 Å into the amorphous HfO₂ from interface 1"], "about": "XPS binding energies by ΔSCF in VASP 6.6.1, with plane waves to 420 eV and PAW potentials, in the screened hybrid HSE06, the meta-GGA r²SCAN and the GGA PBEsol, each self-consistent. A binding energy is the total energy with one core electron taken from one atom, less the ground state's, with the atoms held. The valence electrons relax about the hole. The hole is spherical and has no spin, and the other core electrons are frozen, so there are no multiplets, spin–orbit splittings, satellites or widths. The structures were relaxed beforehand in our DFT code's HSE06 with D3(BJ). The runs have the one k-point (¼, ¼, ¼). The electron leaves the cell, and the hole's periodic images are removed by this study's own solution of Komsa and Pasquarello's model, with the layers' calculated optical permittivities. That leaves a lone hole at its nearest interface, with the thick layer on each side going on for ever, and with any layer of under 8.5 Å between them as it is. No layer has free carriers. That model has 0.9 Å of vacuum on each side of the monolayer, which best fitted the calculated potential about holes in such stacks. Each binding energy is calculated as a difference from the same line in a gas, and put on an absolute scale by the measured O 1s at 539.9 eV in H₂O (as given in Huang, J. Chem. Theory Comput., 20, 7990, 2024). A shift uses no measured value. The valence edge of monolayer WS₂ is the lone sheet's, at the layer's middle in the clean stack, in each functional's own bands, and a crystal's includes spin–orbit coupling. Its distance from this cell's last filled level is our DFT code's, with r²SCAN's for PBEsol. A measurement from the Fermi level is higher by that level's height over the edge. Against measurements, this study's HSE06 values (r²SCAN's at metals) were off on average by 0.32 eV (28.4%) in 55 shifts of atoms at interfaces or defects (with the right sign in 50 of the 51 of 0.3 eV or more), 0.33 eV (12.1%) in 16 shifts between layers (with the right sign in 16 of the 16 of 0.3 eV or more) and 0.42 eV (42% of a typical shift of 1 eV) in 38 lines counted from another element's or from a metal's Fermi level. Our marks are 25% with nine right signs in ten for each of the first two groups, and 0.5 eV for the third. By those, the first misses. Without GeO₂'s values, whose miss led us to change Ge's PAW file, the first group was 0.29 eV (26.6%) off, and the first misses. 49 more measured values have no calculated one. A measured peak's assignment to a bonding is itself often inferred, and some were measured on another shell, as Ga's and Ge's 3d. Of the shifts in the first two groups, O's 12 were 0.50 eV (32.1%) off. As a test of the frozen core, HSE06's shifts between gas molecules were set against all-electron ΔSCF in PySCF: O 1s was, on average over 15 shifts, 0.02 eV (1%) off. Each value is one atom's, in one small model, and atoms of one bonding differ by a few tenths of an eV in a glass. The core is frozen but for the hole."}, {"for": ["O195 in a stack of amorphous HfO₂ on monolayer WSe₂, 1.2 Å into the amorphous HfO₂ from interface 1"], "about": "XPS binding energies by ΔSCF in VASP 6.6.1, with plane waves to 420 eV and PAW potentials, in the screened hybrid HSE06, the meta-GGA r²SCAN and the GGA PBEsol, each self-consistent. A binding energy is the total energy with one core electron taken from one atom, less the ground state's, with the atoms held. The valence electrons relax about the hole. The hole is spherical and has no spin, and the other core electrons are frozen, so there are no multiplets, spin–orbit splittings, satellites or widths. The structures were relaxed beforehand in our DFT code's HSE06 with D3(BJ). The runs have the one k-point (¼, ¼, ¼). The electron leaves the cell, and the hole's periodic images are removed by this study's own solution of Komsa and Pasquarello's model, with the layers' calculated optical permittivities. That leaves a lone hole at its nearest interface, with the thick layer on each side going on for ever, and with any layer of under 8.5 Å between them as it is. No layer has free carriers. That model has 0.9 Å of vacuum on each side of the monolayer, which best fitted the calculated potential about holes in such stacks. Each binding energy is calculated as a difference from the same line in a gas, and put on an absolute scale by the measured O 1s at 539.9 eV in H₂O (as given in Huang, J. Chem. Theory Comput., 20, 7990, 2024). A shift uses no measured value. The valence edge of monolayer WSe₂ is the lone sheet's, at the layer's middle in the clean stack, in each functional's own bands, and a crystal's includes spin–orbit coupling. Its distance from this cell's last filled level is our DFT code's, with r²SCAN's for PBEsol. A measurement from the Fermi level is higher by that level's height over the edge. Against measurements, this study's HSE06 values (r²SCAN's at metals) were off on average by 0.32 eV (28.4%) in 55 shifts of atoms at interfaces or defects (with the right sign in 50 of the 51 of 0.3 eV or more), 0.33 eV (12.1%) in 16 shifts between layers (with the right sign in 16 of the 16 of 0.3 eV or more) and 0.42 eV (42% of a typical shift of 1 eV) in 38 lines counted from another element's or from a metal's Fermi level. Our marks are 25% with nine right signs in ten for each of the first two groups, and 0.5 eV for the third. By those, the first misses. Without GeO₂'s values, whose miss led us to change Ge's PAW file, the first group was 0.29 eV (26.6%) off, and the first misses. 49 more measured values have no calculated one. A measured peak's assignment to a bonding is itself often inferred, and some were measured on another shell, as Ga's and Ge's 3d. Of the shifts in the first two groups, O's 12 were 0.50 eV (32.1%) off. As a test of the frozen core, HSE06's shifts between gas molecules were set against all-electron ΔSCF in PySCF: O 1s was, on average over 15 shifts, 0.02 eV (1%) off. Each value is one atom's, in one small model, and atoms of one bonding differ by a few tenths of an eV in a glass. The core is frozen but for the hole."}], "members": [{"member": "O121 in a stack of amorphous HfO₂ on monolayer MoS₂, 1.4 Å into the amorphous HfO₂ from interface 1", "HSE06": 0.09, "r²SCAN": 0.14, "PBEsol": 0.03}, {"member": "O121 in a stack of amorphous HfO₂ on monolayer WS₂, 1.4 Å into the amorphous HfO₂ from interface 1", "HSE06": 0.09, "r²SCAN": 0.14, "PBEsol": 0.03}, {"member": "O195 in a stack of amorphous HfO₂ on monolayer WSe₂, 1.2 Å into the amorphous HfO₂ from interface 1", "HSE06": -0.21, "r²SCAN": -0.13, "PBEsol": -0.2}], "agreement": {"margin": 0.1, "all methods": {"on_each_member's_sign": {"agree": 1, "disagree": 0, "too_close_to_tell": 2}, "on_each_pair's_order": {"agree": 2, "disagree": 0, "too_close_to_tell": 1}}, "r²SCAN against HSE06": {"on_each_member's_sign": {"agree": 1, "disagree": 0, "too_close_to_tell": 2}, "on_each_pair's_order": {"agree": 2, "disagree": 0, "too_close_to_tell": 1}, "mean_difference": 0.06, "mean_absolute_difference_as_percent_of_the_mean_size": 46.2, "mean_absolute_difference_in_changes_between_members_as_percent_of_their_mean_size": 10.0}, "PBEsol against HSE06": {"on_each_member's_sign": {"agree": 1, "disagree": 0, "too_close_to_tell": 2}, "on_each_pair's_order": {"agree": 2, "disagree": 0, "too_close_to_tell": 1}, "mean_difference": -0.0367, "mean_absolute_difference_as_percent_of_the_mean_size": 33.3, "mean_absolute_difference_in_changes_between_members_as_percent_of_their_mean_size": 23.3}}}]}